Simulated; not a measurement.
{"title": "On bare MgO(100), one Mg atom takes 2 CF₃COO", "sort": "removal by an acid", "process": "A model of a step in thermal atomic layer etching. Materials and reagents are varied systematically, so this pair needn't be a known or workable etch.", "surface": "bare MgO(100). The reacting atom is one of the top Mg atoms, chosen for its low coordination. It starts with 5 O as neighbours.", "notation": "Each energy is that of its equation's right side less the left, so it's negative where energy is released. What isn't in square brackets is a gas.", "series": [{"series": "On oxides, a metal atom takes 2 CF₃COO", "what_changes": "the surface", "here": "bare MgO(100)"}, {"series": "On the (100) face of a rock-salt oxide, a metal atom takes 2 CF₃COO", "what_changes": "the compound", "here": "MgO"}, {"series": "On bare MgO(100), one Mg atom takes 2 of an anionic ligand", "what_changes": "the ligand", "here": "CF₃COO"}, {"series": "On bare MgO(100), one Mg atom takes one CF₃COO after another", "what_changes": "their number", "here": 2}, {"series": "On oxides, a metal atom takes as many CF₃COO as its valence", "what_changes": "the surface", "here": "bare MgO(100)"}], "method": {"slab": "The slab was cut from the bulk crystal, with 3 planes, of which the lowest is held. Its back is bare and relaxed. For this record DFT relaxed all but the 32 held atoms of the slab's 96 (Mg₄₈O₄₈), in a periodic cell of 11.87 by 11.87 Å at 90° (1.41 nm²) that is 25 Å high.", "dft": "Plane-wave PAW DFT in our DFT code, with a cutoff of 570 eV (around which the plane waves fade out), the Γ point alone, Gaussian smearing of 0.02 eV and a dipole correction. Each gas is one molecule in a box, at the same cutoff. Structures were converged on r²SCAN+rVV10's own forces, to 0.03 eV/Å unless a doubt says otherwise, by our optimiser, in which a learned potential only chooses the next point. Each energy is then a single point with a search for lower electronic states, magnetic ones included. The values in HSE06-D3(BJ), rev-vdW-DF2, RPBE and ωB97M-V are such single points on r²SCAN+rVV10's structures, and not those methods' own minima or saddles. RPBE has no dispersion term, so can put a state that dispersion binds, as it does a large adsorbed molecule, far too high.", "search": "Each changed surface was searched with the potential PET-MAD-S 1.6, learned from r²SCAN without spin, with D3(BJ) added, in 432 to 528 relaxations from random starts, short hot dynamics, ligands placed anew, hops of anions and hops of protons. Only forms in which every ligand is whole and bonded to the reacting atom, and no other metal atom has moved by over 1.6 Å, were counted. Those counts include a deeper search, from new starts and with more moves of anions, for the surface with 1 CF₃COO on its Mg atom and 1 H on its O atoms, the surface with 2 CF₃COO on its Mg atom and 2 H on its O atoms and the surface without its Mg atom and with 2 H in its place. The vacancy was also searched without the limit on moves, which gained 0.1 eV at most. Molecules' shapes and spins were searched with the learned potential OrbMol-v2. DFT relaxed the lowest one or few of each, and its own lowest is given. A lower form may exist.", "crystal": "The bulk crystal is MgO in the space group Fm-3m, relaxed in r²SCAN+rVV10, with a 8×8×8 mesh of k-points."}, "known_errors": ["This sort missed our check against whether acetylacetone etches oxide powders continuously, a little or not at all, which tests only an order. Over 9 cases, the energy of an atom's whole removal from one flat face in r²SCAN+rVV10 put 7 of 20 like pairs (35%) in the measured order, where the mark was 75% and chance gives 50%. So these energies alone don't tell which oxides an acid etches. No other acid was tested. Split afterwards, 4 of 6 pairs of one valence were right, but only 3 of the other 14. The likely reason is that these energies lack the entropy of the gas that is used up, and so favour a metal that takes more ligands.", "A search with twice the effort and another seed led DFT to a form of one of the changed surfaces over 0.1 eV lower in 11 of 46 repeated cases (by up to 1.33 eV). Those repeats were made without any deeper search. On halides, slabs with 1.5 to 2.1 times the atoms changed 12 cases' energies by 0.076 eV on average (2.1% of their mean size), and by at most 0.22. VASP, on the same structures and where it found the same total moments, changed 26 cases' energies by 0.035 eV on average (1.3% of their mean size), and by at most 0.18. A finer k-mesh changed 24 cases' energies by 0.007 eV on average (0.2% of their mean size), and by at most 0.08.", "With two or more ligands on the atom, one search alone can miss a far lower form. ", "Molecules and crystals passed our check of the changes between like cases, against measured or tabulated enthalpies, which include the vibrations that these energies lack. r²SCAN+rVV10's mean errors, with their shares of the enthalpies' mean size, were 0.17 eV (5%) for 19 sublimations of halides, 0.10 eV (9%) for 13 gaseous dimers and adducts, 0.31 eV (33%) for 9 gas reactions that each exchange two to four F for Cl (half of it from InF₃ alone) and 0.33 eV (35%) for 4 reactions that form gaseous acetylacetonates. In the first two groups its values mostly lie above the enthalpies. On r²SCAN+rVV10's structures the four shares were 4, 8, 50 and 52% in HSE06-D3(BJ); 11, 10, 39 and 46% in rev-vdW-DF2; 43, 42, 41 and 53% in RPBE; 4, 5, 35 and 24% in ωB97M-V.", "Energies are electronic ones, extrapolated to no smearing, with no zero-point, thermal or entropy terms and no spin–orbit coupling. They hold for this slab and coverage, and the slab's size wasn't varied for this case.", "These are differences between minima. No barrier was calculated, nor any decomposition of the ligands, and each gas is the one written molecule, though some would condense or form larger ones."], "values": [{"quantity": "energy to take up the last ligand from its acid", "definition": "[the surface with 1 CF₃COO on its Mg atom and 1 H on its O atoms] + CF₃COOH → [the surface with 2 CF₃COO on its Mg atom and 2 H on its O atoms]", "eV": {"r²SCAN+rVV10": -1.15, "HSE06-D3(BJ)": -0.99, "rev-vdW-DF2": -0.85, "RPBE": 0.09, "ωB97M-V": -1.11}, "agreement": "The 4 methods with dispersion agree on the sign, and span 0.30 eV, or 26% of r²SCAN+rVV10's value. RPBE, without dispersion, has the opposite sign to r²SCAN+rVV10."}, {"quantity": "energy for the atom to leave with its ligands", "definition": "[the surface with 2 CF₃COO on its Mg atom and 2 H on its O atoms] → [the surface without its Mg atom and with 2 H in its place] + Mg(CF₃COO)₂", "eV": {"r²SCAN+rVV10": 3.74, "HSE06-D3(BJ)": 3.82, "rev-vdW-DF2": 3.04, "RPBE": 1.07, "ωB97M-V": 3.72}, "agreement": "The 4 methods with dispersion agree on the sign, and span 0.78 eV, or 21% of r²SCAN+rVV10's value. RPBE, without dispersion, has the same sign as r²SCAN+rVV10."}, {"quantity": "energy of the whole removal from this site", "definition": "[the starting surface] + 2 CF₃COOH → [the surface without its Mg atom and with 2 H in its place] + Mg(CF₃COO)₂", "eV": {"r²SCAN+rVV10": 0.54, "HSE06-D3(BJ)": 0.85, "rev-vdW-DF2": 0.53, "RPBE": 0.46, "ωB97M-V": 0.61}, "agreement": "The 4 methods with dispersion agree on the sign, and span 0.32 eV, or 59% of r²SCAN+rVV10's value. RPBE, without dispersion, has the same sign as r²SCAN+rVV10."}, {"quantity": "energy of the whole removal from the bulk crystal", "definition": "[one Mg atom's share of the bulk crystal] + 2 CF₃COOH → Mg(CF₃COO)₂ + H₂O", "eV": {"r²SCAN+rVV10": 0.99, "HSE06-D3(BJ)": 1.22, "rev-vdW-DF2": 0.79, "RPBE": 0.25, "ωB97M-V": 1.0}, "agreement": "The 4 methods with dispersion agree on the sign, and span 0.43 eV, or 43% of r²SCAN+rVV10's value. RPBE, without dispersion, has the same sign as r²SCAN+rVV10."}], "notes": ["In the search for the surface with 2 CF₃COO on its Mg atom and 2 H on its O atoms, the learned potential met a form 0.92 eV below its own lowest, in which a ligand was no longer bonded to the reacting atom, and which DFT didn't calculate. That form was passed over, so the state may be metastable."], "states": {"about": "All of these are r²SCAN+rVV10's, unless a key names another method. An atom's number is its place in the cell, and a bonded neighbour is any atom within about 1.3 times the sum of the covalent radii. A slab's gap and edges are those of the whole thin slab at its k-points, surface states and underside included, so they aren't the material's own. Where a molecule has no bound empty level, its LUMO is a state of its box. The dipole is the whole cell's, and is positive where its positive end is on top. Numbers differ from state to state. Positions are those of the reacting atom, its ligands and their bonded neighbours, or of the atoms around a vacancy, with the vacuum along +z.", "each": [{"state": "the starting surface", "formula": "Mg₄₈O₄₈", "bonded_neighbours_Å": {"Mg74": "O58 2.08, O90 2.10, O89 2.10, O85 2.10, O86 2.10"}, "bonds_that_tie_it_to_the_surface_Å": {"Mg74": [2.08, 2.1, 2.1, 2.1, 2.1]}, "bader_charges_e": {"Mg74": 1.74}, "gap_eV": {"r²SCAN+rVV10": 4.09, "HSE06-D3(BJ)": 4.89}, "band_edges_from_the_vacuum_eV": {"r²SCAN+rVV10": {"highest_filled": -5.45, "lowest_empty": -1.36}, "HSE06-D3(BJ)": {"highest_filled": -6.1, "lowest_empty": -1.22}}, "dipole_e_Å": 0.0, "positions_Å": "O58 5.91 2.96 8.12; Mg74 5.91 2.96 10.20; O85 4.43 1.48 10.24; O86 4.43 4.44 10.24; O89 7.40 1.48 10.24; O90 7.40 4.44 10.24"}, {"state": "the surface with 1 CF₃COO on its Mg atom and 1 H on its O atoms", "formula": "Mg₄₈C₂HO₅₀F₃", "other_starts_relaxed_by_dft_lie_higher_by_eV": [0.0, 0.18, 0.34], "bonded_neighbours_Å": {"Mg74": "O89 2.01, O90 2.09, O97 2.13, O85 2.14, O58 2.17, O86 2.31", "H104": "O86 0.97"}, "bonds_that_tie_it_to_the_surface_Å": {"Mg74": [2.01, 2.09, 2.14, 2.17, 2.31]}, "ligands'_bonds_to_metal_atoms_Å": ["CF₃COO: O97–Mg74 2.13, O103–Mg70 2.13"], "rise_from_its_starting_place_Å": 0.12, "bader_charges_e": {"Mg74": 1.75, "O97": -1.32, "O103": -1.32, "sum over the ligands": -0.98}, "gap_eV": {"r²SCAN+rVV10": 4.17, "HSE06-D3(BJ)": 4.97}, "dipole_e_Å": -0.47}, {"state": "the surface with 2 CF₃COO on its Mg atom and 2 H on its O atoms", "formula": "Mg₄₈C₄H₂O₅₂F₆", "other_starts_relaxed_by_dft_lie_higher_by_eV": [0.0, 0.1, 0.16], "bonded_neighbours_Å": {"Mg74": "O97 1.94, O89 1.96, O85 1.99, O106 2.04", "H104": "O86 0.97", "H105": "O90 0.97, Mg42 2.16"}, "bonds_that_tie_it_to_the_surface_Å": {"Mg74": [1.96, 1.99]}, "ligands'_bonds_to_metal_atoms_Å": ["CF₃COO: O97–Mg74 1.94, O103–Mg75 2.15", "CF₃COO: O106–Mg73 2.26, O106–Mg74 2.04, F109–Mg76 2.37, O112–Mg77 2.20"], "rise_from_its_starting_place_Å": 1.3, "bader_charges_e": {"Mg74": 1.75, "O97": -1.35, "O103": -1.29, "O106": -1.37, "O112": -1.29, "sum over the ligands": -1.95}, "gap_eV": {"r²SCAN+rVV10": 3.89, "HSE06-D3(BJ)": 5.01}, "band_edges_from_the_vacuum_eV": {"r²SCAN+rVV10": {"highest_filled": -6.04, "lowest_empty": -2.16}, "HSE06-D3(BJ)": {"highest_filled": -6.77, "lowest_empty": -1.76}}, "dipole_e_Å": -0.46, "positions_Å": "Mg42 7.39 4.44 8.05; Mg73 5.88 -0.20 10.15; Mg74 5.97 1.91 11.51; Mg75 5.90 6.08 10.29; Mg76 5.90 -2.99 10.22; Mg77 8.91 -0.02 10.34; Mg78 8.95 2.90 10.21; Mg79 8.93 5.99 10.20; O85 4.40 1.41 10.40; O86 4.29 4.52 10.38; O89 7.42 1.49 10.26; O90 7.38 4.44 10.20; O97 5.88 3.49 12.63; C98 6.49 4.60 12.67; C99 7.98 4.53 13.12; F100 8.09 4.59 14.44; F101 8.57 3.38 12.71; F102 8.69 5.55 12.59; O103 6.03 5.71 12.41; H104 4.63 4.29 11.26; H105 6.75 3.73 9.98; O106 6.19 0.08 12.38; C107 7.30 -0.52 12.58; C108 7.16 -1.99 13.07; F109 6.08 -2.63 12.55; F110 8.25 -2.73 12.76; F111 7.02 -2.03 14.40; O112 8.44 -0.08 12.49"}, {"state": "CF₃COOH", "formula": "C₂HO₂F₃", "bonded_neighbours_Å": {"H1": "O2 0.97"}, "bader_charges_e": {"H1": 0.61, "O8": -1.18}}, {"state": "the surface without its Mg atom and with 2 H in its place", "formula": "Mg₄₇H₂O₄₈", "other_starts_relaxed_by_dft_lie_higher_by_eV": [0.28], "bonded_neighbours_Å": {"H96": "O84 0.97", "H97": "O89 0.97", "O89": "H97 0.97, Mg78 2.12, Mg42 2.19, Mg74 2.20, Mg77 2.20", "O84": "H96 0.97, Mg69 2.12, Mg37 2.19, Mg70 2.20, Mg73 2.20", "O58": "Mg10 2.01, Mg42 2.04, Mg37 2.04, Mg38 2.06, Mg41 2.06", "O88": "Mg76 2.01, Mg73 2.05, Mg77 2.05, Mg41 2.10", "O85": "Mg71 2.01, Mg70 2.05, Mg74 2.05, Mg38 2.10"}, "gap_eV": {"r²SCAN+rVV10": 3.96, "HSE06-D3(BJ)": 4.78}, "dipole_e_Å": 0.04, "positions_Å": "O58 5.91 2.96 8.05; O84 4.41 1.46 10.28; O85 4.33 4.55 10.27; O88 7.50 1.37 10.27; O89 7.42 4.46 10.28; H96 5.07 2.12 10.54; H97 6.75 3.80 10.54"}, {"state": "Mg(CF₃COO)₂", "formula": "MgC₄O₄F₆", "bonded_neighbours_Å": {"Mg1": "O15 2.01, O8 2.01, O2 2.01, O9 2.02, C3 2.29, C10 2.29"}, "bader_charges_e": {"Mg1": 1.76, "O2": -1.29, "O8": -1.29, "O9": -1.29, "O15": -1.29}, "homo_lumo_gap_eV": {"r²SCAN+rVV10": 6.13, "HSE06-D3(BJ)": 7.59}, "positions_Å": "Mg1 9.72 9.62 8.80; O2 10.92 11.21 9.06; C3 11.16 11.11 7.82; C4 12.09 12.13 7.14; F5 11.35 12.99 6.43; F6 12.80 12.82 8.03; F7 12.93 11.51 6.31; O8 10.63 10.22 7.11; O9 7.80 9.23 9.30; C10 8.26 8.16 9.78; C11 7.31 7.14 10.44; F12 7.72 6.88 11.69; F13 6.06 7.60 10.49; F14 7.32 6.00 9.74; O15 9.49 7.86 9.74"}, {"state": "H₂O", "formula": "H₂O", "bonded_neighbours_Å": {"H1": "O2 0.96"}, "bader_charges_e": {"H1": 0.57, "O2": -1.14}}]}, "run_times": ["r²SCAN+rVV10 relaxation in our DFT code, with the learned potential PET-MAD choosing the steps, 13 runs (96 to 112 atoms): 30 to 207 s each on 16 vCPUs (AMD EPYC, Intel Xeon).", "r²SCAN+rVV10 single point in our DFT code, with a search for lower electronic states, 13 runs (96 to 112 atoms): 42 to 357 s each on 16 vCPUs (AMD EPYC, Intel Xeon).", "search for low forms with the learned potential PET-MAD and D3(BJ), 8 runs (97 to 112 atoms): 1,198 to 2,320 s each on 16 vCPUs (AMD EPYC, Intel Xeon).", "search for low forms with the learned potential PET-MAD and D3(BJ) (96 atoms): 1,757 s on 32 vCPUs (AMD EPYC).", "rev-vdW-DF2 single point in our DFT code, with a search for lower electronic states, 5 runs (96 to 112 atoms): 24 to 64 s each on 16 vCPUs (AMD EPYC).", "RPBE single point in our DFT code, with a search for lower electronic states, 5 runs (96 to 112 atoms): 19 to 66 s each on 16 vCPUs (AMD EPYC, Intel Xeon).", "HSE06-D3(BJ) single point in our DFT code, with a search for lower electronic states (96 atoms): 13 s on one H100.", "ωB97M-V single point in our DFT code, with a search for lower electronic states, 3 runs (96 to 97 atoms): 21 to 29 s each on one H200.", "HSE06-D3(BJ) single point in our DFT code, with a search for lower electronic states, 2 runs (104 to 112 atoms): 211 to 235 s each on 16 vCPUs (AMD EPYC).", "ωB97M-V single point in our DFT code, with a search for lower electronic states, 2 runs (104 to 112 atoms): 775 to 1,265 s each on 16 vCPUs (AMD EPYC, Intel Xeon).", "search for a molecule's low forms with the learned potential OrbMol-v2, 3 runs (3 to 15 atoms): 8 to 44 s each on 8 vCPUs (AMD EPYC).", "r²SCAN+rVV10 relaxation of a molecule in our DFT code, with the learned potential OrbMol-v2 choosing the steps, 3 runs (3 to 15 atoms): 14 to 35 s each on 16 vCPUs (AMD EPYC).", "r²SCAN+rVV10 single point of a molecule in our DFT code, with a search for lower electronic states, 2 runs (3 to 8 atoms): 32 to 38 s each on 8 vCPUs (AMD EPYC).", "rev-vdW-DF2 single point of a molecule in our DFT code, with a search for lower electronic states, 2 runs (3 to 8 atoms): 18 to 27 s each on 8 vCPUs (AMD EPYC).", "RPBE single point of a molecule in our DFT code, with a search for lower electronic states, 2 runs (3 to 8 atoms): 11 to 14 s each on 8 vCPUs (AMD EPYC).", "HSE06-D3(BJ) single point of a molecule in our DFT code, with a search for lower electronic states (8 atoms): 15 s on one H200.", "ωB97M-V single point of a molecule in our DFT code, with a search for lower electronic states (8 atoms): 19 s on one H200.", "HSE06-D3(BJ) single point in our DFT code, with a search for lower electronic states, 2 runs (97 atoms): 15 to 19 s each on one H200.", "r²SCAN+rVV10 single point of a molecule in our DFT code, with a search for lower electronic states (15 atoms): 38 s on 16 vCPUs (AMD EPYC).", "rev-vdW-DF2 single point of a molecule in our DFT code, with a search for lower electronic states (15 atoms): 45 s on 16 vCPUs (Intel Xeon).", "RPBE single point of a molecule in our DFT code, with a search for lower electronic states (15 atoms): 38 s on 16 vCPUs (Intel Xeon).", "HSE06-D3(BJ) single point of a molecule in our DFT code, with a search for lower electronic states (15 atoms): 140 s on 16 vCPUs (Intel Xeon).", "ωB97M-V single point of a molecule in our DFT code, with a search for lower electronic states (15 atoms): 238 s on 16 vCPUs (Intel Xeon).", "HSE06-D3(BJ) single point of a molecule in our DFT code, with a search for lower electronic states (3 atoms): 20 s on 8 vCPUs (AMD EPYC).", "ωB97M-V single point of a molecule in our DFT code, with a search for lower electronic states (3 atoms): 66 s on 8 vCPUs (AMD EPYC).", "r²SCAN+rVV10 single point of the bulk crystal in our DFT code, with a search for lower electronic states (2 atoms): 5 s on 16 vCPUs (AMD EPYC).", "rev-vdW-DF2 single point of the bulk crystal in our DFT code, with a search for lower electronic states (2 atoms): 4 s on 16 vCPUs (AMD EPYC).", "RPBE single point of the bulk crystal in our DFT code, with a search for lower electronic states (2 atoms): 4 s on 16 vCPUs (AMD EPYC).", "HSE06-D3(BJ) single point of the bulk crystal in our DFT code, with a search for lower electronic states (2 atoms): 14 s on one H200.", "ωB97M-V single point of the bulk crystal in our DFT code, with a search for lower electronic states (2 atoms): 16 s on one H100."]}